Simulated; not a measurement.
{"material": "Pm-3m LaZn(111) on Pmmn Cu₃Al(100)", "family": "joints between two conductors", "design": {"substrate": "Cu3Al", "film": "LaZn", "fit": 1}, "method": "One abrupt interface between two stoichiometric slabs in vacuum, at 0 K, with the film strained to the substrate. Indices are on the axes of each space group's standard setting. Each crystal was relaxed beforehand in r²SCAN+rVV10 in VASP. The learned potential PET-MAD ranked its faces and endings, and with D3 chose the arrangement, and but for magnetic metals and some other magnets set the film's thinning and inner displacements and each slab's far face, which DFT holds as they are. r²SCAN+rVV10 in our DFT code (PAW, 480 eV, dipole correction) relaxed up to 6 Å on each side of the interface, and the same atoms of each slab alone, for up to three pairs of endings. The values are those of the pair with the highest work of separation less the cost of its two cuts, which is the potential's less what the bare slabs gain in DFT.", "check_against_measurements": {"summary": "The works were compared with published values for 30 pairs. The 6 pairs of solid elements, whose values rest on estimated surface energies, were 0.27 J/m² off (root mean square), but the 24 of a metal on a carbide, nitride or boride, mostly measured as liquid drops and then raised by 28% (the median by which the solid metals' calculated surface energies exceed their liquids' measured surface tensions), were 1.3 J/m² too high on average, and their differences hardly beat predicting none (1.15 against 1.26 J/m²). The work functions of 41 faces, nearly all of elements, were 0.31 eV off, and 0.11 eV too low on average. Works between other compounds, and the distance, are unchecked. About a fifth of the library was added after this comparison: most of its magnets, ordered alloys and semimetals, every crystal of over 24 atoms, and those with Pr, Nd or a noble gas.", "properties": {"work of separation": {"bar": "missed, with an error in a change of 1.18 J/m², against a bar of 0.45 and 1.44 for predicting no change", "least_change_taken_as_resolved": "1.45 J/m²"}, "contact potential": {"bar": "missed, with an error in a change of 0.41 eV, against a bar of 0.30 and 0.82 for predicting no change", "least_change_taken_as_resolved": "0.45 eV"}}}, "warnings": ["Nothing tests how far the two crystals would react in time, or whether this interface could be grown. Other faces, endings or oxygen contents can give very different values."], "substrate": {"formula": "Cu3Al", "space_group": "Pmmn", "lattice_lengths_A": [4.175, 5.096, 4.498], "face": "(100)", "cells_in_the_ending": 1, "outer_planes_before_relaxing": "Cu₃Al, Cu₃Al at 2.1 Å", "on_the_relaxed_bare_face": "each element's outermost atom lies at a depth of 0.0 Å for Al and 0.1 Å for Cu", "bare_work_function_eV": 4.93}, "film": {"formula": "LaZn", "space_group": "Pm-3m", "lattice_lengths_A": [3.736, 3.736, 3.736], "face": "(111)", "cells_in_the_ending": 1, "outer_planes_before_relaxing": "Zn, La at 1.1 Å, Zn at 2.2 Å", "on_the_relaxed_bare_face": "each element's outermost atom lies at a depth of 0.0 Å for Zn and 0.6 Å for La", "note": "The lattice lengths are the unstrained crystal's, and the bare levels the strained film's.", "bare_work_function_eV": 3.6}, "fit": "2 cells of LaZn(111) on 2 of Cu₃Al(100), with [10-1] along [010], in 45.8 Å² and 72 atoms; the film is strained by −1.7% and −3.6% in the plane and +2.6% along its normal", "values": {"work_of_separation_J_per_m2": 2.48, "shortest_distance_across_A": 2.42, "contact_potential_eV": -1.33}, "standard_errors": {}, "definitions": {"work_of_separation_J_per_m2": "The energy to part the interface into two relaxed slabs, with the film still strained.", "shortest_distance_across_A": "The shortest distance between an atom of the substrate and one of the film.", "contact_potential_eV": "The film's work function less the substrate's, on the bare faces that join."}, "search": ["the learned potential PET-MAD, with D3's dispersion, relaxed 32 placings of 2 pairs of endings, and has a work of separation of 2.60 J/m² for this one", "Cu₃Al ends, before relaxing and in one cell of its face, in Cu₃Al, Cu₃Al at 2.1 Å", "LaZn ends, before relaxing and in one cell of its face, in Zn, La at 1.1 Å, Zn at 2.2 Å"], "other_endings": ["in the same DFT with LaZn ending in La, Zn at 1.1 Å, La at 2.2 Å, which ranks 0.38 J/m² behind: contact potential −2.48 eV and work of separation 2.10 J/m², with a bare work function of 2.45 eV for LaZn and Zn–Cu nearest across (its joined cell's furthest atom, of La, moved 0.61 Å)"], "bonding": "shortest distance across 2.42 Å (Zn–Cu, the film's atom first); contacts within 1.17 times their covalent radii and 0.7 Å of both atoms' shortest: Zn–Cu 8.7 per nm² at 2.42–2.50 Å, Zn–Al 4.4 per nm² at 2.74 Å, La–Cu 4.4 per nm² at 2.83 Å", "structure": {"cell_A": [[0.0, 5.096, 0.0], [-8.996, 0.0, 0.0], [0.0, 0.0, 38.4]], "symbols": "Cu Cu Cu Al Cu Cu Cu Al Cu Cu Cu Al Cu Cu Cu Al Cu Cu Cu Al Cu Cu Cu Al Cu Cu Cu Al Cu Cu Cu Al Cu Cu Cu Al Cu Cu Cu Al Cu Cu Cu Al Cu Cu Cu Al La Zn La Zn La Zn La Zn La Zn La Zn La Zn La Zn La Zn La Zn La Zn La Zn", "substrate_atoms": 48, "positions_from_the_learned_potential_A": [[-0.75, 5.09, 7.23], [-2.99, 3.82, 7.23], [-2.99, 1.27, 7.23], [-0.74, 2.55, 7.14], [-3.78, 2.55, 9.31], [-1.52, 3.81, 9.3], [-1.52, 1.28, 9.3], [-3.76, 5.1, 9.29], [-0.75, 5.1, 11.37], [-2.99, 3.82, 11.37], [-2.99, 1.27, 11.37], [-0.76, 2.55, 11.37], [-3.76, 2.55, 13.44], [-1.52, 3.82, 13.44], [-1.52, 1.28, 13.45], [-3.76, 5.09, 13.45], [-0.74, 5.09, 15.51], [-2.99, 3.83, 15.56], [-3.01, 1.28, 15.51], [-0.74, 2.58, 15.51], [-3.76, 2.57, 17.66], [-1.54, 3.83, 17.71], [-1.52, 1.3, 17.46], [-3.77, 5.09, 17.69], [-5.24, 5.09, 7.23], [-7.49, 3.82, 7.23], [-7.49, 1.27, 7.23], [-5.24, 2.55, 7.14], [-8.28, 2.55, 9.31], [-6.02, 3.81, 9.3], [-6.02, 1.28, 9.3], [-8.26, 5.1, 9.29], [-5.25, 5.1, 11.37], [-7.49, 3.82, 11.37], [-7.49, 1.27, 11.37], [-5.25, 2.55, 11.37], [-8.26, 2.54, 13.44], [-6.02, 3.82, 13.44], [-6.02, 1.27, 13.45], [-8.26, 0.0, 13.45], [-5.23, 5.1, 15.51], [-7.51, 3.82, 15.51], [-7.49, 1.27, 15.56], [-5.24, 2.52, 15.51], [-8.26, 2.52, 17.66], [-6.03, 3.79, 17.46], [-6.04, 1.26, 17.7], [-8.27, 0.0, 17.71], [-3.34, 3.82, 31.26], [-6.33, 3.83, 30.28], [-4.81, 1.28, 29.17], [-3.3, 3.84, 28.14], [-6.29, 3.84, 26.96], [-4.78, 1.29, 25.92], [-3.28, 3.84, 24.82], [-6.25, 3.74, 23.69], [-4.8, 1.17, 22.75], [-3.2, 3.52, 21.49], [-6.11, 4.1, 20.24], [-4.6, 1.61, 19.73], [-7.84, 1.27, 31.26], [-1.83, 1.28, 30.28], [-0.31, 3.83, 29.17], [-7.8, 1.29, 28.14], [-1.79, 1.29, 26.96], [-0.29, 3.84, 25.92], [-7.78, 1.29, 24.82], [-1.8, 1.38, 23.57], [-0.2, 3.93, 22.76], [-7.74, 1.55, 21.27], [-1.7, 0.99, 20.24], [-0.08, 3.49, 19.74]], "relaxed_positions_A": [[-0.75, 5.09, 7.23], [-2.99, 3.82, 7.23], [-2.99, 1.27, 7.23], [-0.74, 2.55, 7.14], [-3.78, 2.55, 9.31], [-1.52, 3.81, 9.3], [-1.52, 1.28, 9.3], [-3.76, 5.1, 9.29], [-0.75, 5.1, 11.37], [-2.99, 3.82, 11.37], [-2.99, 1.27, 11.37], [-0.76, 2.55, 11.37], [-3.75, 2.56, 13.44], [-1.52, 3.82, 13.45], [-1.52, 1.28, 13.47], [-3.76, 5.1, 13.45], [-0.73, 5.1, 15.53], [-2.97, 3.84, 15.55], [-2.99, 1.28, 15.53], [-0.72, 2.58, 15.52], [-3.73, 2.59, 17.63], [-1.53, 3.82, 17.7], [-1.5, 1.3, 17.52], [-3.77, 5.1, 17.7], [-5.24, 5.09, 7.23], [-7.49, 3.82, 7.23], [-7.49, 1.27, 7.23], [-5.24, 2.55, 7.14], [-8.28, 2.55, 9.31], [-6.02, 3.81, 9.3], [-6.02, 1.28, 9.3], [-8.26, 5.1, 9.29], [-5.25, 5.1, 11.37], [-7.49, 3.82, 11.37], [-7.49, 1.27, 11.37], [-5.25, 2.55, 11.37], [-8.25, 2.54, 13.44], [-6.02, 3.82, 13.47], [-6.02, 1.27, 13.45], [-8.26, -0.01, 13.45], [-5.22, 5.09, 15.53], [-7.49, 3.82, 15.53], [-7.47, 1.25, 15.55], [-5.22, 2.52, 15.52], [-8.23, 2.51, 17.63], [-6.0, 3.79, 17.53], [-6.03, 1.27, 17.69], [-8.27, -0.01, 17.7], [-3.37, 3.8, 31.28], [-6.36, 3.81, 30.29], [-4.84, 1.27, 29.18], [-3.33, 3.82, 28.16], [-6.32, 3.82, 26.98], [-4.81, 1.28, 25.94], [-3.31, 3.83, 24.83], [-6.28, 3.73, 23.71], [-4.79, 1.15, 22.75], [-3.23, 3.52, 21.5], [-6.16, 4.16, 20.33], [-4.61, 1.69, 19.7], [-7.86, 1.26, 31.28], [-1.86, 1.26, 30.29], [-0.34, 3.82, 29.18], [-7.83, 1.28, 28.16], [-1.82, 1.27, 26.98], [-0.31, 3.83, 25.94], [-7.81, 1.28, 24.83], [-1.8, 1.37, 23.67], [-0.26, 3.94, 22.76], [-7.75, 1.57, 21.44], [-1.69, 0.95, 20.32], [-0.09, 3.42, 19.71]], "largest_force_eV_per_A": 0.04}, "run_times": ["structure search with the learned potential PET-MAD and D3 (72 atoms): 150 s on 16 vCPUs (AMD EPYC).", "r²SCAN+rVV10 relaxation of a slab in our DFT code, 5 runs (24 to 72 atoms): 38 to 174 s each on 16 vCPUs (AMD EPYC).", "r²SCAN+rVV10 single point of a slab in our DFT code, 5 runs (24 to 72 atoms): 20 to 164 s each on 16 vCPUs (AMD EPYC)."]}